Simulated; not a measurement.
{"formula": "Ca3LaZn4", "space_group": "P4/mmm", "property": "plasma frequency and Fermi velocity", "method": {"name": "r²SCAN", "program": "The DFT code and BoltzTraP2 26.3.1", "known_error": "In our tests on 28 metals, its plasma frequencies missed the measured ones by 13% in the median and were mostly too high, most of all in the magnets Fe and FeSn, at 1.7 and 2.6 times the measured."}, "notes": ["BoltzTraP2 interpolated the bands from 110 irreducible k-points. The sums over the Fermi surface are at 300 K, without spin–orbit coupling. The plasma frequency is Drude's, unscreened. All electrons are taken to have one mean free path λ, which isn't calculated. Correlations that make electrons heavier are left out.", "These are the figures of the magnetic order that is given, and can change much with that order."], "caution": "The crystal's structure or ground state is in some doubt; see the notes after the results.", "values": {"plasma_frequency_eV": 4.16, "rms_fermi_velocity_1e5_m_per_s": 5.21, "resistivity_times_mean_free_path_1e-16_ohm_m2": 15.9, "lowest_plasma_frequency_eV": 3.06, "highest_plasma_frequency_eV": 4.62, "resistivity_times_mean_free_path_along_best_axis_1e-16_ohm_m2": 13.0, "resistivity_times_mean_free_path_along_worst_axis_1e-16_ohm_m2": 29.4, "spin_polarisation_of_current_percent": -4}, "structure": {"cell": {"a": 3.681, "c": 14.751}, "sites": [["Ca", "1a", 0, 0, 0], ["Ca", "2g", 0, 0, 0.2455], ["La", "1b", 0, 0, 0.5], ["Zn", "2h", 0.5, 0.5, 0.1221], ["Zn", "2h", 0.5, 0.5, 0.369]], "relaxed_in": "r²SCAN", "starting_structure": "a guess, made by putting other elements into a known structure and scaling its cell"}, "ground_state": {"method": "r²SCAN", "program": "dft", "energy_above_hull_meV_per_atom": 31, "magnetic_order": "ferromagnetic", "kind_of_order_is_decided_in_this_method": false}, "notes_on_the_results": {"notes": ["The plasma frequency is 4.62 eV in the ab plane and 3.06 along c, with a root mean square of 4.16.", "The resistivity times λ is 13.0 × 10⁻¹⁶ Ω m² in the ab plane and 29.4 along c, with a harmonic mean of 15.9.", "The mean plasma frequency is 2.89 eV for the majority spin and 3.00 eV for the minority spin, which add in squares. In these sums the two spins have 0.33 and 0.29 states per eV and atom, with root-mean-square velocities of 4.95 and 5.49 × 10⁵ m/s. With one relaxation time, the current's spin polarisation is 4%, in favour of the minority spin.", "The remaining notes are on the crystal's structure and ground state.", "Another structure of this formula, one from Alexandria in space group P4/mmm too but with its atoms arranged differently, lies 17 meV per atom below the crystal.", "The magnetic order is undecided, since a rougher run with opposed spins, which are slight within the atomic spheres, ended near or below parallel spins and wasn't followed up. DFT often gives a metal weak moments that the real one lacks, so this one's may not be real."]}, "run_times": {"this_property": ["r²SCAN single point with band energies, 3 runs (8 atoms, 484 k-points, spin-polarised): from 14 s (bands at 320 k-points) to 22 s (bands at 110 k-points) on 16 vCPUs, summing to 57 s.", "BoltzTraP2, band interpolation and Boltzmann transport, 2 runs (8 atoms, 16 bands): 10 s (56 irreducible k-points) and 10 s (110 irreducible k-points) on 4 vCPUs (Intel Xeon).", "Together these used 17 vCPU-minutes."]}}